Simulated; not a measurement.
{"formula": "Cd2SiO4", "space_group": "Fddd", "property": "infrared spectrum", "method": {"name": "r²SCAN, from the harmonic vibrations at Γ and the Born charges", "program": "dft", "known_error": "In our tests of r²SCAN on 200 measured infrared and Raman lines of 41 crystals, half of the frequencies were within 1.6% and nine in ten within 7%, soft ones worst, but no intensity was compared with a measurement."}, "notes": ["By symmetry, the optical modes are 4Ag + 6B1g + 5B2g + 6B3g, seen in Raman spectra alone; 5B1u + 4B2u + 5B3u, seen in infrared spectra alone; and 4Au, seen in neither.", "Only a few kinds of bond are examined in naming a mode's motion, so it may also stretch others.", "The lines are at their harmonic, transverse frequencies. Stability away from Γ wasn't calculated. Intensities are areas, averaged over directions and for a mole of the formula as it's written. A relative one has the largest as 100, and is null where symmetry forbids the line. Brackets give the direction of the field that is absorbed. Only the main shares of the kinetic energy are given.", "The remaining notes are on the crystal's structure and ground state.", "The gap of an oxide of Zn, Cd, In or tetravalent Sn in r²SCAN is often half the real one."], "caution": "Some of these results are doubtful; see the notes after them.", "structure": {"origin_choice": 2, "cell": {"a": 6.013, "b": 9.815, "c": 11.871}, "sites": [["Cd", "16f", 0.125, 0.4407, 0.125], ["Si", "8a", 0.125, 0.125, 0.125], ["O", "32h", 0.0306, 0.2709, 0.4488]], "relaxed_in": "r²SCAN", "starting_structure": "a calculated one from the Materials Project"}, "values": {"infrared_active_lines": 14, "strongest_line_cm-1": 871, "its_intensity_km_per_mol": 869, "total_intensity_km_per_mol": 4256, "highest_polar_longitudinal_frequency_cm-1": 971, "lines": [{"frequency_cm-1": 72, "symmetry": "B3g", "relative_intensity": null, "raman_active": true, "kinetic_energy": "Cd 93%"}, {"frequency_cm-1": 79, "symmetry": "B2g", "relative_intensity": null, "raman_active": true, "kinetic_energy": "Cd 89%"}, {"frequency_cm-1": 85, "symmetry": "B3u (∥ a)", "relative_intensity": 3, "raman_active": false, "kinetic_energy": "Cd 78%, O 19%"}, {"frequency_cm-1": 106, "symmetry": "Ag", "relative_intensity": null, "raman_active": true, "kinetic_energy": "Cd 100%"}, {"frequency_cm-1": 110, "symmetry": "B1g", "relative_intensity": null, "raman_active": true, "kinetic_energy": "Cd 85%"}, {"frequency_cm-1": 114, "symmetry": "Au", "relative_intensity": null, "raman_active": false, "kinetic_energy": "Cd 100%"}, {"frequency_cm-1": 130, "symmetry": "B3g", "relative_intensity": null, "raman_active": true, "kinetic_energy": "Cd 88%"}, {"frequency_cm-1": 133, "symmetry": "B1u (∥ c)", "relative_intensity": 0, "raman_active": false, "kinetic_energy": "Cd 95%"}, {"frequency_cm-1": 154, "symmetry": "B1g", "relative_intensity": null, "raman_active": true, "kinetic_energy": "O 94%", "motion": "turns SiO₄ groups"}, {"frequency_cm-1": 161, "symmetry": "B2g", "relative_intensity": null, "raman_active": true, "kinetic_energy": "O 100%", "motion": "turns SiO₄ groups"}, {"frequency_cm-1": 163, "symmetry": "B1g", "relative_intensity": null, "raman_active": true, "kinetic_energy": "Cd 86%"}, {"frequency_cm-1": 173, "symmetry": "B2u (∥ b)", "relative_intensity": 37, "raman_active": false, "kinetic_energy": "O 57%, Cd 27%, Si 15%", "motion": "shifts SiO₄ groups"}, {"frequency_cm-1": 178, "symmetry": "B3u (∥ a)", "relative_intensity": 45, "raman_active": false, "kinetic_energy": "O 57%, Cd 30%", "motion": "shifts SiO₄ groups"}, {"frequency_cm-1": 221, "symmetry": "B1u (∥ c)", "relative_intensity": 9, "raman_active": false, "kinetic_energy": "O 88%", "motion": "turns SiO₄ groups"}, {"frequency_cm-1": 232, "symmetry": "B3g", "relative_intensity": null, "raman_active": true, "kinetic_energy": "O 64%, Si 30%", "motion": "shifts SiO₄ groups"}, {"frequency_cm-1": 242, "symmetry": "B2g", "relative_intensity": null, "raman_active": true, "kinetic_energy": "O 64%, Si 25%", "motion": "shifts SiO₄ groups"}, {"frequency_cm-1": 280, "symmetry": "B3u (∥ a)", "relative_intensity": 2, "raman_active": false, "kinetic_energy": "O 82%, Cd 17%", "motion": "turns SiO₄ groups"}, {"frequency_cm-1": 292, "symmetry": "B2u (∥ b)", "relative_intensity": 4, "raman_active": false, "kinetic_energy": "O 96%", "motion": "turns SiO₄ groups"}, {"frequency_cm-1": 319, "symmetry": "B1u (∥ c)", "relative_intensity": 23, "raman_active": false, "kinetic_energy": "O 49%, Si 26%, Cd 25%", "motion": "stretches Cd–O"}, {"frequency_cm-1": 319, "symmetry": "Ag", "relative_intensity": null, "raman_active": true, "kinetic_energy": "O 100%", "motion": "bends SiO₄ groups"}, {"frequency_cm-1": 335, "symmetry": "B1g", "relative_intensity": null, "raman_active": true, "kinetic_energy": "O 46%, Si 31%, Cd 23%", "motion": "shifts SiO₄ groups"}, {"frequency_cm-1": 346, "symmetry": "B3g", "relative_intensity": null, "raman_active": true, "kinetic_energy": "O 87%", "motion": "turns SiO₄ groups"}, {"frequency_cm-1": 378, "symmetry": "Au", "relative_intensity": null, "raman_active": false, "kinetic_energy": "O 100%", "motion": "bends SiO₄ groups"}, {"frequency_cm-1": 399, "symmetry": "Ag", "relative_intensity": null, "raman_active": true, "kinetic_energy": "O 100%", "motion": "bends SiO₄ groups"}, {"frequency_cm-1": 462, "symmetry": "B3u (∥ a)", "relative_intensity": 14, "raman_active": false, "kinetic_energy": "O 66%, Si 30%", "motion": "bends SiO₄ groups"}, {"frequency_cm-1": 473, "symmetry": "B1u (∥ c)", "relative_intensity": 36, "raman_active": false, "kinetic_energy": "O 82%, Si 16%", "motion": "bends SiO₄ groups"}, {"frequency_cm-1": 485, "symmetry": "B3g", "relative_intensity": null, "raman_active": true, "kinetic_energy": "O 72%, Si 26%", "motion": "bends SiO₄ groups"}, {"frequency_cm-1": 500, "symmetry": "Au", "relative_intensity": null, "raman_active": false, "kinetic_energy": "O 100%", "motion": "bends SiO₄ groups"}, {"frequency_cm-1": 512, "symmetry": "B1g", "relative_intensity": null, "raman_active": true, "kinetic_energy": "O 85%", "motion": "bends SiO₄ groups"}, {"frequency_cm-1": 524, "symmetry": "B2u (∥ b)", "relative_intensity": 36, "raman_active": false, "kinetic_energy": "O 71%, Si 29%", "motion": "bends SiO₄ groups"}, {"frequency_cm-1": 559, "symmetry": "B2g", "relative_intensity": null, "raman_active": true, "kinetic_energy": "O 73%, Si 26%", "motion": "bends SiO₄ groups"}, {"frequency_cm-1": 830, "symmetry": "Au", "relative_intensity": null, "raman_active": false, "kinetic_energy": "O 100%", "motion": "stretches Si–O symmetrically"}, {"frequency_cm-1": 849, "symmetry": "Ag", "relative_intensity": null, "raman_active": true, "kinetic_energy": "O 100%", "motion": "stretches Si–O symmetrically"}, {"frequency_cm-1": 853, "symmetry": "B1u (∥ c)", "relative_intensity": 91, "raman_active": false, "kinetic_energy": "O 58%, Si 42%", "motion": "stretches Si–O antisymmetrically"}, {"frequency_cm-1": 871, "symmetry": "B3u (∥ a)", "relative_intensity": 100, "raman_active": false, "kinetic_energy": "O 56%, Si 44%", "motion": "stretches Si–O antisymmetrically"}, {"frequency_cm-1": 873, "symmetry": "B3g", "relative_intensity": null, "raman_active": true, "kinetic_energy": "O 61%, Si 39%", "motion": "stretches Si–O antisymmetrically"}, {"frequency_cm-1": 892, "symmetry": "B2u (∥ b)", "relative_intensity": 89, "raman_active": false, "kinetic_energy": "O 55%, Si 45%", "motion": "stretches Si–O antisymmetrically"}, {"frequency_cm-1": 900, "symmetry": "B1g", "relative_intensity": null, "raman_active": true, "kinetic_energy": "O 60%, Si 40%", "motion": "stretches Si–O antisymmetrically"}, {"frequency_cm-1": 935, "symmetry": "B2g", "relative_intensity": null, "raman_active": true, "kinetic_energy": "O 57%, Si 42%", "motion": "stretches Si–O antisymmetrically"}]}, "ground_state": {"method": "r²SCAN", "program": "dft", "energy_above_hull_meV_per_atom": 0, "magnetic_order": "none"}, "notes_on_the_results": {"notes": ["The second strongest line, at 853 cm⁻¹, is 91% as strong as the strongest, so a small error could make them change places.", "The Born charges, as means over directions and each element's atoms, are 2.43 for Cd, 3.05 for Si and −1.98 for O. A line's dipole needn't follow from the mean Born charges, since their principal values run from −2.49 to −1.55 for O."]}, "run_times": {"this_property": ["r²SCAN DFPT Γ-point phonons, permittivity and Born charges with their ground state (14 atoms, 96 k-points, further k-points of its own for the field's response): 92 s on 4 vCPUs (AMD EPYC 9R45)."]}}